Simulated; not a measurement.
{"formula": "La4Y3ScS8", "space_group": "R-3m", "property": "orbital make-up of the electronic states", "method": {"name": "r²SCAN, with Löwdin's projections of the states", "program": "our DFT code", "known_error": "In our tests on 61 crystals, our DFT code and VASP agreed within 0.05 eV on a centre and 1 point on a share nine times in ten, but another choice of orbitals often changes a share by 10 to 60% of itself, and typically moves a centre by 0.1 eV, or by 0.3 for an early metal's d and 0.7 for a metal's p."}, "notes": ["Our DFT code projects the states on free atoms' orbitals, made orthogonal by Löwdin's method, and our own script averages over energy, so counts and shares are approximate.", "A shell's centre is the mean energy of the middle 80% of its filled states, over all its element's atoms, and its marks are the means around their 10% and 90% points. Its count includes its share of the bonds, so a formally empty shell has one too.", "Energies are from the Fermi level, and states are counted down to −12 eV, or −17 for La 5d, Y 4d, Sc 3d and S 3p. A shell may have gaps between its marks, so its centre is a mean and needn't be a level. Weight in a distant band can pull a mark far out, and the centre too.", "Densities of states are of both spins, and are converged to about 5%, except beside narrow peaks and in dips. Those at the Fermi level are averaged over about 0.1 eV, so beside a steep edge they take in its tail.", "The rest of the states lies in shells that aren't named, such as most elements' outer s, or in no orbital, as between the atoms. Most metals' empty p shells aren't projected on, so their neighbours' counts and shares take in part of that weight.", "The d shells of La, Y and Sc are wide enough to take in part of the neighbours' states, so their weight in the filled states and at the Fermi level can be too high.", "The f shell of La is empty in the free atom, so its count is mixed in from other states, and its weight in the filled states and at the Fermi level depends much on the projection."], "structure": {"cell": {"a": 7.935, "c": 20.061}, "sites": [["La", "3a", 0, 0, 0], ["La", "9e", 0.5, 0, 0], ["Y", "9d", 0.5, 0, 0.5], ["Sc", "3b", 0, 0, 0.5], ["S", "6c", 0, 0, 0.2427], ["S", "18h", 0.1626, 0.8374, 0.5743]], "relaxed_in": "r²SCAN", "starting_structure": "a calculated one from the Alexandria database"}, "values": {"filled_shells": {"La 5d": {"electrons_per_atom": 2.2, "centre_eV": null, "lower_mark_eV": null, "upper_mark_eV": -0.3}, "La 4f": {"electrons_per_atom": 0.2, "centre_eV": -2.42, "lower_mark_eV": -5.4, "upper_mark_eV": -0.1}, "Y 4d": {"electrons_per_atom": 2.0, "centre_eV": null, "lower_mark_eV": null, "upper_mark_eV": -0.4}, "Sc 3d": {"electrons_per_atom": 1.8, "centre_eV": -3.3, "lower_mark_eV": null, "upper_mark_eV": -0.2}, "S 3p": {"electrons_per_atom": 4.6, "centre_eV": -5.04, "lower_mark_eV": -6.1, "upper_mark_eV": -4.2}}, "states_at_the_fermi_level_per_eV_per_atom": 0.48, "mean_states_per_eV_per_atom_in_ranges_from_the_fermi_level": {"−1.5 to 0 eV": 0.3, "−0.3 to 0 eV": 0.46, "0 to 0.3 eV": 0.55, "0 to 1.5 eV": 0.83}, "shares_at_the_fermi_level_percent": {"La 5d": 42, "Y 4d": 22, "Sc 3d": 12, "La 4f": 11, "S 3p": 7, "the rest": 7}, "states_at_the_fermi_level_per_eV_per_atom_of_its_element": {"La 5d": 0.8, "La 4f": 0.21, "Y 4d": 0.55, "Sc 3d": 0.91, "S 3p": 0.07}}, "ground_state": {"method": "r²SCAN", "program": "our DFT code", "energy_above_hull_meV_per_atom": 17, "magnetic_order": "none"}, "notes_on_the_results": {"notes": ["Part of La 5d lies far down, among the s bands, which pull its lower mark down to −10.1 eV, and can pull its centre too, which comes out at −3.39 eV, so neither is given as a value.", "Part of Y 4d lies far down, among the s bands, which pull its lower mark down to −11.3 eV, and can pull its centre too, which comes out at −4.24 eV, so neither is given as a value.", "Part of Sc 3d lies far down, among the s bands, which pull its lower mark down to −8.4 eV, so that isn't given as a value.", "Within 1.5 eV of the Fermi level the density of states, per eV and atom and averaged over about 0.1 eV, is highest (1.99) at the upper end of that range. Within 1.5 eV of the Fermi level it is lowest (0.14) at the lower end of that range."]}, "run_times": {"this_property": ["Our DFT code, r²SCAN single point with density of states (16 atoms, 6×6×6 k-mesh, 10×10×10 k-mesh for the density of states): 32 s on 16 vCPUs (AMD EPYC)."]}}